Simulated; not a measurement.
{"formula": "TlAc(SeO3)2", "space_group": "R-3", "property": "spin–orbit splittings at the band edges", "method": {"name": "r²SCAN with spin–orbit coupling", "program": "dft", "known_error": "In our tests on 11 semiconductors with no atom heavier than tellurium, r²SCAN's split-off energies were typically 5% under the measured ones (in Carrier and Wei, arXiv:cond-mat/0403409), while its gaps are usually too narrow, and its spin splittings have had only one test against measurement (Sakano et al., arXiv:1205.3005)."}, "notes": ["The bands, and so the gap, were made self-consistent with spin–orbit coupling, with no atom moved.", "The crystal has an inversion, which with time reversal keeps every level twofold, so no band's spins are split.", "Coordinates of k are in the reciprocal axes of the conventional cell.", "The remaining notes are on the crystal's structure and ground state.", "The gap in r²SCAN is typically 20 to 30% too narrow, by our tests.", "With spin–orbit coupling a gap in r²SCAN is usually too narrow, so it needn't be nearer the real one than the gap without."], "values": {"r²SCAN_gap_without_the_coupling_eV": 4.03, "r²SCAN_gap_with_the_coupling_eV": 3.83, "valence_top_at": "zone-boundary point k = (0, 0, 1.5)", "conduction_bottom_at": "zone-boundary point k = (0.5, 0, 0.5)", "valence_spin_splitting_meV": 0, "valence_spin_splitting_coefficient_α_eV_Å": 0, "conduction_spin_splitting_meV": 0, "conduction_spin_splitting_coefficient_α_eV_Å": 0}, "structure": {"cell": {"a": 5.813, "c": 19.748}, "sites": [["Tl", "3a", 0, 0, 0], ["Ac", "3b", 0, 0, 0.5], ["Se", "6c", 0, 0, 0.2779], ["O", "18f", 0.0365, 0.2812, 0.2415]], "relaxed_in": "r²SCAN", "starting_structure": "a calculated one from the Alexandria database"}, "ground_state": {"method": "r²SCAN", "program": "dft", "energy_above_hull_meV_per_atom": 77, "magnetic_order": "none"}, "notes_on_the_results": {"notes": ["Without the coupling, neither edge is a threefold level that lies clear of the other bands, so no split-off energy is given."]}, "run_times": {"this_property": ["r²SCAN+SOC single point with band energies (10 atoms, 4×4×4 k-mesh, with a search for the band edges over many further k-points): 35 s on 16 vCPUs (AMD EPYC)."]}}